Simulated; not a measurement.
{"step": "CHC* → C2* + H*", "covered_by": "N*, 6 in the cell, or 5.9 a nm²", "face": "Ru(0001)", "about": "Part of a network of reactions for the thermal atomic layer deposition of Ru on itself. The slab was cut from the crystal at rev-vdW-DF2's lattice (a = 2.711, c = 4.276 Å), and is 6.4 Å thick, with its lowest 50% of atoms held. In rev-vdW-DF2's tests of this slab with Cl, CO and an adatom, a finer k-mesh than the energies' moved an energy of adsorption by up to 0.01 eV (0.5%), a wider cell (where the site was the same) by 0.01 eV (0.6%), and more held layers by 0.07 eV (3.3%), where the percentages are of those energies' mean size.", "method": "Plane-wave PAW DFT in our DFT code. rev-vdW-DF2 made the structures and vibrations, from starts that learned potentials proposed, and r²SCAN+rVV10, optB88-vdW and RPBE are single points on those structures. optB88-vdW is close kin to rev-vdW-DF2, so their agreement shows little. RPBE has no dispersion, so it binds large fragments too weakly, to the slab and to each other. A star marks what is adsorbed. Energies are electronic, with no zero-point energy unless they say so. PET-MAD ran with D3 dispersion. The slab is Ru64, with its lowest 32 atoms held, in a cell of 1.02 nm² by 22.5 Å, with a dipole correction. Its k-mesh is 2×2 shifted for structures and 3×3 shifted for energies, which are extrapolated from a Gaussian smearing of 0.2 eV. Each energy had a search for lower electronic states. rev-vdW-DF2's also tested for a magnet, and the other methods have spin only where it found one. In a bond or a structure the slab's atoms are marked (s) and the layer's (l), and z is from the slab's highest atom under the layer alone. Atoms count as bonded within 1.22 times the sum of their covalent radii plus 0.1 Å, and hollows of different stacking aren't told apart. Wavenumbers are with the slab held still, so by the reduced mass the stretch of a bond to one of its atoms is too low, by up to about half where that atom is much the lighter. The layer is held still too, so the stretch of a heavy atom's bond to one of its light atoms can be several times too low. The layer's copies are spectators, and whatever the equation names is added to them. Every structure has that same count, which stay whole on the slab but are arranged anew, and its energy is taken against the layer alone, as its own search arranged it, which needn't be the lowest way. What is added can squeeze the spectators into the rest of a small cell, which can cost more than on a wide face at this coverage. Only a metal atom that is added, bare or in a complex, may bond to spectators, and not if one of its ligands is their like. Any other bond to one counts as another species, and so as another step. Whether such a layer would form, or last at a process's temperature, isn't tested here. Each reactant and product is at its lowest found, in a cell of its own with the whole layer.", "the_layer_alone_in_rev-vdW-DF2": {"copies_by_their_bonds": {"N to 3 Ru": 6}}, "search": "The learned potential PET-MAD began 18 scans and 40 guesses with the bonds half made, tried tops in 112 further arrangements of the spectators, and refined the lowest. DFT tried 3 of its lowest paths, and a lower one may exist. Moves between sites, of the spectators too, are taken to be faster than the step.", "known_errors": ["Against 15 barriers of small molecules on Ru, Rh, Ir and NiAl, derived from measurements (three are those of functionals that match molecular beams, one of them RPBE), the mean absolute error was 0.41 eV (46% of the mean size) in rev-vdW-DF2, 0.50 (55%) in r²SCAN+rVV10, 0.35 (39%) in optB88-vdW and 0.16 (18%) in RPBE. On average rev-vdW-DF2 put the 7 from the gas 0.56 eV (77%) too low, the 5 splittings on the surface 0.29 eV (31%) too low and the 3 recombinations 0.28 eV (22%) too high. In rev-vdW-DF2, 29 differences between them of over 0.2 eV (0.87 on average) were 58% off, and 86% had the right sign. So rev-vdW-DF2 missed our pass mark (0.2 eV and 25%, with differences under 50% off and 85% right in sign). RPBE met it. Trends between faces are barely tested. No measured case had a halogen, a precursor or a large ligand, or was on Mo or a silicide.", "That check is of clean faces. Among spectators only two values were checked, water's binding among O on Ru and CO's barrier to burning among O on Rh (with 0.44 of a layer, against the measured 0.5), and the mean absolute error was 0.18 eV (20% of the mean size) in rev-vdW-DF2, 0.33 (37%) in r²SCAN+rVV10, 0.18 (21%) in optB88-vdW and 0.27 (30%) in RPBE. These are too few for a pass.", "A lower arrangement may exist. A fragment that is no step's reactant has seldom had such a start.", "Of 161 random states and tops on covered faces, a search twice as long from another seed found one lower by over 0.1 eV for 29 (18%), by 1.12 eV at most, and only a higher one for 25. It found one for 1 of the 2 that had none.", "In 14 random cases with no spin in the narrower cells, VASP's r²SCAN+rVV10 gave the saddles' heights over their two ends within 0.008 eV of this program's on average (1.0% of their mean size), and 0.04 eV at worst."], "outcome": "The top is a saddle that was converged on DFT's forces, with a negative curvature along its mode. DFT relaxations from its two sides gave the structures before and after it. Those could stop at 0.05 eV/Å, so either may be a shelf and no true minimum.", "top_above_the_reactants_eV": {"covered": {"rev-vdW-DF2": 1.76, "r²SCAN+rVV10": 1.8, "optB88-vdW": 1.81, "RPBE": 1.79, "range": "0.05 eV, 3% of their mean size (0.05 eV without RPBE)"}, "clean": {"rev-vdW-DF2": 1.31, "r²SCAN+rVV10": 1.31, "optB88-vdW": 1.35, "RPBE": 1.37}}, "top_above_the_products_eV": {"covered": {"rev-vdW-DF2": 1.08, "r²SCAN+rVV10": 1.16, "optB88-vdW": 1.09, "RPBE": 1.07, "range": "0.09 eV, 8% of their mean size (0.08 eV without RPBE)"}, "clean": {"rev-vdW-DF2": 0.82, "r²SCAN+rVV10": 0.89, "optB88-vdW": 0.83, "RPBE": 0.82}}, "reaction_energy_eV": {"covered": {"rev-vdW-DF2": 0.68, "r²SCAN+rVV10": 0.65, "optB88-vdW": 0.72, "RPBE": 0.72, "range": "0.07 eV, 10% of their mean size (0.07 eV without RPBE)", "signs": "agree"}, "clean": {"rev-vdW-DF2": 0.48, "r²SCAN+rVV10": 0.42, "optB88-vdW": 0.52, "RPBE": 0.55}}, "rise_of_the_top_from_the_clean_face_eV": {"rev-vdW-DF2": 1.31, "r²SCAN+rVV10": 1.43, "optB88-vdW": 1.31, "RPBE": 1.29, "range": "0.14 eV, 10% of their mean size (0.12 eV without RPBE)", "signs": "agree"}, "rates": {"about": "By transition-state theory, at kT/h over the highest in free energy of the top and the two sides, with no tunnelling, diffusion or count of equivalent paths. Where two fragments meet, a constant is per site, and is to be multiplied by both coverages. The adsorbate's atoms vibrate harmonically on a rigid slab, with imaginary modes and those under 50 cm⁻¹ raised to that, which understates the entropy of what is loosely bound. They leave out the layer's own vibrations and the entropy of its arrangements.", "°C": [200, 300, 400], "forward": {"rev-vdW-DF2_zero_point_change_to_the_top_eV": -0.17, "rev-vdW-DF2_prefactor_over_the_top_at_300_°C_per_s": "1.3e+13", "log10_rate_constant_per_s": {"rev-vdW-DF2": [-3.9, -0.8, 1.3], "r²SCAN+rVV10": [-4.4, -1.2, 1.0], "optB88-vdW": [-4.4, -1.3, 0.9], "RPBE": [-4.2, -1.1, 1.1], "range": [0.5, 0.5, 0.4], "range_without_RPBE": [0.5, 0.5, 0.4]}}, "backward": {"rev-vdW-DF2_zero_point_change_to_the_top_eV": -0.06, "rev-vdW-DF2_prefactor_over_the_top_at_300_°C_per_s": "1.7e+13", "log10_rate_constant_per_s": {"rev-vdW-DF2": [2.3, 4.3, 5.7], "r²SCAN+rVV10": [1.4, 3.6, 5.0], "optB88-vdW": [2.1, 4.1, 5.5], "RPBE": [2.3, 4.3, 5.7], "range": [0.9, 0.7, 0.7], "range_without_RPBE": [0.9, 0.7, 0.7]}}}, "in_rev-vdW-DF2": {"apart": {"CHC*": "C to 3 Ru (×2)", "C2*": "C to 3 Ru (×2)", "H*": "H to 3 Ru"}, "along_the_path": {"before": {"eV_against_the_top_on_the_structures_mesh": -1.67, "parting_C2–H3_Å": 1.09, "bonded": "C to 3 Ru (×2)"}, "top": {"eV_against_the_top_on_the_structures_mesh": 0.0, "parting_C2–H3_Å": 1.45, "bonded": "C to 3 Ru (×2); H to 1 Ru"}, "after": {"eV_against_the_top_on_the_structures_mesh": -0.82, "parting_C2–H3_Å": 2.81, "bonded": "C to 3 Ru (×2); H to 3 Ru"}}, "at_the_top": {"bonds_to_the_slab_Å": {"C1–Ru(s)": [2.02, 2.05, 2.22], "C2–Ru(s)": [2.14, 2.15, 2.25], "H3–Ru(s)": [1.75]}, "own_bonds_Å": {"C1–C2": 1.36}, "bader_charge_e": -0.75, "bader_charges_e": {"C1": -0.42, "C2": -0.37, "H3": 0.04}, "work_function_eV": {"the_layer_alone": 5.84, "with_it": 5.92}, "wavenumbers_cm-1": "973i 229 284 369 434 474 581 1292 1483", "to_the_nearest_spectators_Å": ["C1–N(l) 2.96", "H3–N(l) 3.20", "C2–N(l) 3.30"], "structure_Å": "C1 0.00 0.00 1.30; C2 0.17 -1.35 1.45; H3 1.57 -1.71 1.38; Ru(s) -1.24 -0.70 -0.17; Ru(s) 1.54 -0.77 -0.09; Ru(s) 0.10 1.60 0.07; Ru(s) 0.07 -2.98 0.07; N(l) 1.60 2.47 1.03; N(l) 3.04 -4.53 1.05; N(l) -0.01 -4.62 1.09"}}, "run_times": ["a search for a fragment's layers with the learned potential PET-MAD (84 atoms): 798 s on 16 vCPUs (AMD EPYC).", "anneals by molecular dynamics, and relaxations with a learned potential, and not DFT (70 atoms): 89 s on one shared H100.", "relaxations with a learned potential, and not DFT (70 atoms): 1 s on one shared H100.", "rev-vdW-DF2 relaxation of a slab in our DFT code, 5 runs (70 atoms): 25 to 121 s each on 16 vCPUs (AMD EPYC, Intel Xeon).", "rev-vdW-DF2 single point on a slab in our DFT code, with a search for lower electronic states, 3 runs (70 to 73 atoms): 19 to 873 s each on 16 vCPUs (AMD EPYC, Intel Xeon).", "a search for a fragment's poses with the learned potential PET-MAD (67 atoms): 72 s on 16 vCPUs (AMD EPYC).", "a search for a step's saddles with the learned potential PET-MAD, 2 runs (67 to 73 atoms): 527 to 757 s each on 16 vCPUs (AMD EPYC, Intel Xeon).", "a search for a fragment's poses among spectators with the learned potential PET-MAD (73 atoms): 169 s on 16 vCPUs (Intel Xeon).", "rev-vdW-DF2 search for a saddle and its ends in our DFT code, with the learned potential PET-MAD choosing the steps (73 atoms): 1,329 s on 16 vCPUs (Intel Xeon).", "r²SCAN+rVV10 single point on a slab in our DFT code, with a search for lower electronic states, 2 runs (70 to 73 atoms): 133 to 175 s each on 16 vCPUs (AMD EPYC).", "optB88-vdW single point on a slab in our DFT code, with a search for lower electronic states, 2 runs (70 to 73 atoms): 35 to 176 s each on 16 vCPUs (AMD EPYC, Intel Xeon).", "RPBE single point on a slab in our DFT code, with a search for lower electronic states, 2 runs (70 to 73 atoms): 33 to 40 s each on 16 vCPUs (AMD EPYC).", "rev-vdW-DF2 force constants of an adsorbate by finite differences in our DFT code (73 atoms): 267 s on 16 vCPUs (AMD EPYC)."]}